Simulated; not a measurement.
{"formula": "ScZrRu", "space_group": "Cmcm", "property": "orbital make-up of the electronic states", "method": {"name": "r²SCAN, with Löwdin's projections of the states", "program": "our DFT code", "known_error": "In our tests on 61 crystals, our DFT code and VASP agreed within 0.05 eV on a centre and 1 point on a share nine times in ten, but another choice of orbitals often changes a share by 10 to 60% of itself, and typically moves a centre by 0.1 eV, or by 0.3 for an early metal's d and 0.7 for a metal's p."}, "notes": ["Our DFT code projects the states on free atoms' orbitals, made orthogonal by Löwdin's method, and our own script averages over energy, so counts and shares are approximate.", "A shell's centre is the mean energy of the middle 80% of its filled states, over all its element's atoms, and its marks are the means around their 10% and 90% points. Its count includes its share of the bonds, so a formally empty shell has one too.", "Energies are from the Fermi level, and states are counted down to −12 eV, or −17 for Sc 3d and Zr 4d. A shell may have gaps between its marks, so its centre is a mean and needn't be a level. Weight in a distant band can pull a mark far out, and the centre too.", "Densities of states are of both spins, and are converged to about 5%, except beside narrow peaks and in dips. Those at the Fermi level are averaged over about 0.1 eV, so beside a steep edge they take in its tail.", "The rest of the states lies in shells that aren't named, such as most elements' outer s, or in no orbital, as between the atoms. Most metals' empty p shells aren't projected on, so their neighbours' counts and shares take in part of that weight.", "The d shell of Sc is wide enough to take in part of the neighbours' states, so its weight in the filled states and at the Fermi level can be too high."], "values": {"filled_shells": {"Sc 3d": {"electrons_per_atom": 1.7, "centre_eV": -1.93, "lower_mark_eV": -3.4, "upper_mark_eV": -0.4}, "Zr 4d": {"electrons_per_atom": 3.1, "centre_eV": -1.9, "lower_mark_eV": -3.4, "upper_mark_eV": -0.5}, "Ru 4d": {"electrons_per_atom": 7.5, "centre_eV": -2.29, "lower_mark_eV": -3.4, "upper_mark_eV": -1.1}}, "states_at_the_fermi_level_per_eV_per_atom": 0.66, "mean_states_per_eV_per_atom_in_ranges_from_the_fermi_level": {"−1.5 to 0 eV": 0.84, "−0.3 to 0 eV": 0.57, "0 to 0.3 eV": 0.59, "0 to 1.5 eV": 0.76}, "shares_at_the_fermi_level_percent": {"Zr 4d": 41, "Sc 3d": 26, "Ru 4d": 14, "the rest": 20}, "states_at_the_fermi_level_per_eV_per_atom_of_its_element": {"Sc 3d": 0.51, "Zr 4d": 0.82, "Ru 4d": 0.27}}, "structure": {"cell": {"a": 3.322, "b": 14.212, "c": 4.852}, "sites": [["Sc", "4c", 0, 0.0729, 0.25], ["Zr", "4c", 0, 0.7776, 0.25], ["Ru", "4c", 0, 0.4204, 0.25]], "relaxed_in": "r²SCAN", "starting_structure": "a calculated one from the Alexandria database"}, "ground_state": {"method": "r²SCAN", "program": "our DFT code", "energy_above_hull_meV_per_atom": 37, "magnetic_order": "none"}, "notes_on_the_results": {"notes": ["Within 1.5 eV of the Fermi level the density of states, per eV and atom and averaged over about 0.1 eV, is highest (1.39) at −1.10 eV. Within 1.5 eV of the Fermi level it is lowest (0.50) at +0.30 eV."]}, "run_times": {"this_property": ["Our DFT code, r²SCAN single point with density of states (6 atoms, 968 k-points, 5,600-point k-mesh for the density of states): 27 s on 16 vCPUs (AMD EPYC)."]}}